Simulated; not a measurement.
{"formula": "KVO3", "space_group": "Pbcm", "property": "surface energy and band edges", "of": {"face": "(1 0 0)", "termination": "K, with O at 0.51 Å beneath it as cut"}, "method": {"name": "r²SCAN on a slab, with HSE06 for the band edges that are marked so", "program": "dft", "known_error": "In our tests on ten faces, ionisation energies were on average 0.4 eV off in HSE06 and 0.8 in r²SCAN, and up to 1.1 and 1.7 too low (MgO), and seven faces' affinities 0.3 and 0.4 eV off on average, and up to 0.9 and 1.2; the surface energy is untested."}, "notes": ["The band edges are the crystal's own, and leave out the face's states in the gap.", "The cut breaks 26.5 K–O (2.71 to 3.09 Å) bonds per nm², for the two new faces together.", "The slab is bare and stoichiometric. A learned potential (PET-OMat) chose its cut and starting positions, from which r²SCAN relaxed it, with its middle held. A reconstruction may have been missed.", "The remaining notes are on the crystal's structure and ground state.", "In a chromate or an alkali metal's vanadate, the gap in r²SCAN can be too wide, as four were by 15 to 23% in our tests."], "structure": {"cell": {"a": 5.189, "b": 10.683, "c": 5.653}, "sites": [["K", "4d", 0.0616, 0.1041, 0.25], ["V", "4d", 0.4761, 0.8396, 0.25], ["O", "4c", 0.4126, 0.25, 0], ["O", "4d", 0.1594, 0.851, 0.25], ["O", "4d", 0.3932, 0.4787, 0.25]], "relaxed_in": "r²SCAN", "starting_structure": "a measured one from the Crystallography Open Database", "slab": {"atoms": 60, "thickness_A": 15.6, "surface_cell": {"a": 5.65, "b": 10.68, "gamma": 90.0}}}, "values": {"surface_energy_J_per_m2": 0.45, "ionisation_energy_eV": 5.35, "electron_affinity_eV": 1.92, "ionisation_energy_hse06_eV": 6.13, "electron_affinity_hse06_eV": 1.48, "gap_at_face_eV": 3.12, "empty_surface_states_below_conduction_bottom_eV": 0.3, "tensile_surface_stress_averaged_over_directions_N_per_m": -1.0, "outer_atoms_move_out_from_slab_middle_A": {"K": -0.39}}, "ground_state": {"method": "r²SCAN", "program": "dft", "energy_above_hull_meV_per_atom": 0, "magnetic_order": "none"}, "notes_on_the_results": {"notes": ["Another cut of this face gives 0.45 J/m²."]}, "run_times": {"this_property": ["The learned potential PET-OMat, first guess at the structure, which DFT may not use (20 atoms): 11 s on 4 vCPUs (AMD EPYC).", "The learned potential PET-OMat, screening and relaxations of candidate slabs, 3 runs (at most 128 atoms): from 54 s (1 face) to 11 min (12 faces) on 16 vCPUs, summing to 14 min.", "r²SCAN relaxation in a fixed cell, 8 runs (cell with vacuum): from 10 s (20 atoms, 12 k-points, 5 steps) to 1.7 min (100 atoms, 6 k-points, 6 steps) on 16 vCPUs (Intel Xeon), summing to 5.8 min.", "r²SCAN single point, 6 runs (cell with vacuum): from 12 s (60 atoms, 3 k-points) to 52 s (60 atoms, 8 k-points) on 16 vCPUs, summing to 2.9 min.", "r²SCAN single point, 9 runs: from 10 s (20 atoms, 9 k-points, cell with vacuum) to 46 s (40 atoms, 6 k-points, cell with vacuum) on 4 vCPUs (Intel Xeon), summing to 3.6 min.", "r²SCAN single point with band energies, 4 runs (cell with vacuum): from 40 s (60 atoms, 8 k-points, bands at 18 k-points) to 2.1 min (100 atoms, 8 k-points, bands at 18 k-points) on 16 vCPUs (Intel Xeon), summing to 5.4 min.", "r²SCAN single point with band energies, 2 runs (20 atoms, bands at 1 k-point): 7 s (18 k-points) and 9 s (24 k-points) on 4 vCPUs (Intel Xeon).", "HSE06 single point with band energies (20 atoms, 18 k-points, bands at 2 k-points): 14 s on 16 vCPUs (Intel Xeon).", "HSE06 single point, 4 runs (cell with vacuum): from 24 s (20 atoms, 9 k-points) to 71 s (60 atoms, 3 k-points) on 16 vCPUs (Intel Xeon), summing to 3.7 min.", "Together these used 8.8 vCPU-hours.", "These runs were for 4 cuts of its faces together."]}}